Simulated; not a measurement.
{"subject": "Diffusion of one Ga adatom on Si(111), with one F on each top Si atom", "series": ["Adatoms on Si(111), with one F on each top Si atom, in which the adatom changes"], "substrate": "The cell has F₉H₉Si₅₄ and one adatom, in 11.53 × 11.53 Å at 120°, and is 25.6 Å high. The slab was cut from the bulk crystal, with 3 bilayers and an H-capped back. The lowest bilayer and its H are held. Its lattice constants are r²SCAN+rVV10's. The full, ordered layer is an idealised ending. The clean slab was relaxed in each semilocal method, also from one random shake, which found nothing lower by over 0.02 eV.", "method": {"r²SCAN+rVV10": "Plane-wave PAW in the DFT code, with a cutoff of 570 eV (the middle of a smooth one), 2 × 2 k-points centred on Γ, Gaussian smearing of 0.01 eV extrapolated to zero, and a dipole correction. Spin is collinear, with a free moment. Each site and saddle is converged to 0.03 eV/Å on DFT's own forces, and each saddle's DFT curvature along its path is negative or nearly zero, unless a doubt says otherwise. Forces had an SCF tolerance of 1e-6 eV an atom, which is looser than the default. Each energy had the default, and the program's search for lower electronic states.", "rev-vdW-DF2": "Converged in the same way in the same cell, with a cutoff of 510 eV. Its points began at r²SCAN+rVV10's, and it had no search of its own for other sites or paths.", "PBEsol": "Converged in the same way in the same cell, with a cutoff of 510 eV. Its points began at r²SCAN+rVV10's, and it had no search of its own for other sites or paths.", "HSE06+D3(BJ)": "Single points on r²SCAN+rVV10's structures, at 510 eV, with the search for lower electronic states. D3 has its published weights, under which its coefficients can jump along a path, so the barriers are HSE06's without it. Only each route's highest saddle was repeated.", "search": "The learned potential PET-MAD-S v1.6.0, corrected to this case's 17 r²SCAN+rVV10 points, proposed the structures. From 8 unlike places it found 2 sites and traced 1 path between sites. Exchange with the surface's atoms isn't covered. Every energy here is DFT's, but which sites a saddle joins, and the stability of each point in other directions, rest on that corrected potential. Two uncorrected potentials also relaxed starts on and between the surface's caps, and gave no new low site. Routes that stop at a minimum beneath the surface weren't sought.", "left_out": "The energies have no zero-point or thermal part, and no spin–orbit coupling. The cell is neutral, and the surface has no defects but those named."}, "known_errors": ["Against 87 measured barriers on flat faces, mostly of metals, r²SCAN+rVV10's median error is 26% (0.08 eV), more often too high than too low, which misses our mark of 20%. Between cases that share an adatom or a substrate and differ by over 0.1 eV, it has the right order in 169 of 186 pairs, with a mean error of 47% of the mean difference. The measurements have errors too, and those of different laboratories sometimes differ severalfold. Only 9 of them aren't on metals (Ge(001), Si(001), TiO2(110), graphene), and there the median error is 31% (0.09 eV), or 26% in PBEsol.", "Against 26 measured adsorption energies of metal atoms, nearly all on metals, r²SCAN+rVV10's median error is 26% (0.53 eV; always guessing the measured median gives 15%), and it binds too strongly in 21. That misses our mark of 10%.", "A harder search from other starts, begun on another potential, was made for 19 random cases of this sort (4 slower ones, on the less symmetric faces above all, had not ended, and may do worse). It changed 1 of 18 barriers by over 0.03 eV (+0.12 eV), and 3 more had a value in only one of the searches. Rearranged structures are only met by chance, and it met one over 0.1 eV below the usual search's lowest in 4 of those cases. In one its lowest site was 0.1 eV (3%) lower.", "Thicker or wider slabs of this sort weren't tried with an adatom."], "meanings": "An adsorption energy is from the clean slab and the free atom, and is negative where the atom binds. A barrier for hopping is the highest saddle on the lowest route that was found from the adatom's lowest site to a copy of it, less that site's energy. A structure counts as rearranged, and not as a site, if an atom of the slab has left its place, or if the adatom lies over 2 Å below where it would touch the slab from above (by covalent radii). The capping F isn't counted in that height, so a site may lie between the caps or under them. At a site no such F has come off the slab.", "doubts": ["Some of these results are doubtful; see the notes after them."], "energies_eV": {"barrier for hopping, in the easiest direction": {"r²SCAN+rVV10": 0.105, "rev-vdW-DF2": 0.095, "PBEsol": 0.127, "HSE06": 0.088}, "adsorption energy": {"r²SCAN+rVV10": -1.492, "rev-vdW-DF2": -1.653, "PBEsol": -1.798, "HSE06+D3(BJ)": -1.584}}, "agreement_between_methods": ["The barrier for hopping spans 0.039 eV among these 4 methods, or 38% of their mean size.", "The adsorption energy spans 0.306 eV among these 4 methods, or 19% of their mean size.", "They agree on the sign of each energy that more than one of them gives."], "rates_per_second": {"about": "At 25, 100, 250 and 400 °C, for crossing one copy of that saddle from the site that its barrier counts from, by transition-state theory with no tunnelling or recrossing. Every method takes r²SCAN+rVV10's prefactors, which treat the adatom alone, on a held slab, as a quantum harmonic oscillator. The prefactors haven't been checked against measurements, and an error of 0.1 eV in a barrier changes a rate 49-fold at 25 °C and 5.6-fold at 400 °C.", "hopping, in the easiest direction": {"prefactor": "1.4e12, 1.4e12, 1.4e12, 1.4e12 (from vibrations of 2.0, 2.0 and 3.4 THz at the site, and 2.6 and 3.7 THz across the saddle)", "note": "The barrier is under 3 kT from 100 °C in rev-vdW-DF2 and HSE06, and from 250 °C in r²SCAN+rVV10 and PBEsol. The motion is then no longer by separate hops, and the rate is only a scale.", "r²SCAN+rVV10": "2.3e10, 5.3e10, 1.3e11, 2.3e11", "rev-vdW-DF2": "3.4e10, 7.2e10, 1.7e11, 2.7e11", "PBEsol": "9.8e9, 2.7e10, 8.3e10, 1.5e11", "HSE06": "4.5e10, 8.9e10, 2.0e11, 3.0e11", "fastest_over_slowest": "4.6, 3.4, 2.4, 2"}}, "routes_in_r²SCAN+rVV10": {"barrier for hopping, in the easiest direction": "Routes of this height span the whole plane. On the corrected potential one of them has 2 moves, of 2.2 and 2.2 Å, and advances by (3.8, 0.0) Å."}, "sites_and_saddles_in_r²SCAN+rVV10": {"lowest site": {"nearest_neighbours_A": "3 F at 2.36", "height_over_the_clean_slab's_outermost_atom_A": 1.27, "most_displaced_atom_of_the_slab": "F, by 0.29 Å", "adatom's_Hirshfeld_moment_muB": 0.0, "cell's_moment_muB": 0.5, "atoms_around_the_adatom_A": "Ga 0.00 0.00 0.00; F 1.68 -0.97 -1.35; F 0.00 1.94 -1.35; F -1.68 -0.97 -1.35; Si 1.89 -1.09 -3.01; Si -1.89 -1.09 -3.01; Si 0.00 2.18 -3.01; Si 0.00 0.00 -3.82"}, "saddle of the hop": {"energy_over_the_lowest_site_eV": 0.105, "nearest_neighbours_A": "2 F at 2.24", "height_over_the_clean_slab's_outermost_atom_A": 1.36, "most_displaced_atom_of_the_slab": "F, by 0.24 Å", "adatom's_Hirshfeld_moment_muB": 0.0, "cell's_moment_muB": 0.5, "adatom's_rough_share_of_the_motion_along_the_path": 0.96, "atoms_around_the_adatom_A": "Ga 0.00 0.00 0.00; F -0.89 1.45 -1.45; F 0.81 -1.49 -1.45; F 2.65 1.53 -1.39; F -2.73 -1.58 -1.40; Si -0.99 1.62 -3.14; Si 0.91 -1.67 -3.14; Si -1.02 -0.59 -3.88"}, "other site 1": {"energy_over_the_lowest_site_eV": 0.02, "nearest_neighbours_A": "3 F at 2.37", "height_over_the_clean_slab's_outermost_atom_A": 1.28, "most_displaced_atom_of_the_slab": "F, by 0.29 Å", "adatom's_Hirshfeld_moment_muB": 0.0, "cell's_moment_muB": 0.5, "atoms_around_the_adatom_A": "Ga 0.00 0.00 0.00; F -1.68 0.97 -1.36; F 0.00 -1.94 -1.36; F 1.68 0.97 -1.36; Si -1.88 1.09 -3.02; Si 0.00 -2.18 -3.02; Si 1.89 1.09 -3.02"}}, "clean_surface": {"band_edges_on_a_Γ_centred_3x3_mesh_from_the_vacuum_eV": {"r²SCAN+rVV10": [-6.69, -5.53], "HSE06+D3(BJ)": [-7.07, -5.48]}, "the_same_at_the_k_points_of_the_adatom's_runs,_which_can_miss_the_edges": {"r²SCAN+rVV10": [-6.69, -5.53], "HSE06+D3(BJ)": [-7.07, -5.47]}}, "free_atom": {"moment_muB": {"r²SCAN+rVV10": 1.0, "rev-vdW-DF2": 1.0, "PBEsol": 1.0, "HSE06+D3(BJ)": 1.0}}, "notes_on_the_results": {"doubts": ["In r²SCAN+rVV10 the lowest site, saddle of the hop and other site 1 have partly filled or nearly touching levels, so the energy and moment there may depend on the cell and the k-mesh, and no polaron was sought.", "For the lowest site, the program warned in HSE06+D3(BJ) that D3's coefficients switch near this geometry, which affects the adsorption energy.", "For the lowest site and saddle of the hop, the program warned in HSE06+D3(BJ) that the gap may close between the k-points."]}, "run_times": ["r²SCAN+rVV10 relaxation of a clean slab (72 atoms): 74 s on 16 vCPUs (AMD EPYC).", "search for sites and paths on the learned potential PET-MAD-S v1.6.0 (73 atoms): 50 s on 8 vCPUs (AMD EPYC).", "r²SCAN+rVV10 single points that steer the search in the DFT code, 5 runs (73 atoms): 11 to 18 s each on one H100.", "search for sites and paths on the learned potential PET-MAD-S v1.6.0, corrected to the DFT points so far, 3 runs (73 atoms): 88 to 224 s each on 8 vCPUs (AMD EPYC, Intel Xeon).", "r²SCAN+rVV10 points that settle a minimum, and its search for lower states, in the DFT code, 2 runs (73 atoms): 31 to 75 s each on one H100.", "r²SCAN+rVV10 points that settle a saddle, and its search for lower states, in the DFT code (73 atoms): 69 s on one H100.", "search for sites between the caps, on the learned potential PET-MAD-S v1.6.0 (73 atoms): 40 s on 16 vCPUs (AMD EPYC).", "search for sites between the caps, on the learned potential PET-OMat-S v1.0.0 (73 atoms): 57 s on 16 vCPUs (AMD EPYC).", "r²SCAN+rVV10 single point of a clean slab, with the search for lower states, in the DFT code (72 atoms): 52 s on 16 vCPUs (AMD EPYC).", "r²SCAN+rVV10 states of a free atom in the DFT code (1 atoms): 394 s on 8 vCPUs (Intel Xeon).", "r²SCAN+rVV10 single point of a clean slab, for its band edges, in the DFT code (72 atoms): 9 s on one H200.", "r²SCAN+rVV10 single points for the adatom's vibrations in the DFT code, 2 runs (73 atoms): 15 to 32 s each on one H100.", "rev-vdW-DF2 relaxation of a clean slab, 2 runs (72 atoms): 16 to 64 s each on 16 vCPUs (AMD EPYC).", "rev-vdW-DF2 single point of a clean slab, with the search for lower states, in the DFT code (72 atoms): 41 s on 16 vCPUs (AMD EPYC).", "rev-vdW-DF2 states of a free atom in the DFT code (1 atoms): 200 s on 8 vCPUs (AMD EPYC).", "rev-vdW-DF2 points that settle a minimum, and its search for lower states, in the DFT code, 2 runs (73 atoms): 32 to 59 s each on one H100.", "rev-vdW-DF2 points that settle a saddle, and its search for lower states, in the DFT code (73 atoms): 41 s on one H100.", "PBEsol relaxation of a clean slab, 2 runs (72 atoms): 12 to 57 s each on 16 vCPUs (AMD EPYC).", "PBEsol single point of a clean slab, with the search for lower states, in the DFT code (72 atoms): 44 s on 16 vCPUs (AMD EPYC).", "PBEsol states of a free atom in the DFT code (1 atoms): 43 s on 8 vCPUs (AMD EPYC).", "PBEsol points that settle a minimum, and its search for lower states, in the DFT code, 2 runs (73 atoms): 26 to 30 s each on one H100.", "PBEsol points that settle a saddle, and its search for lower states, in the DFT code (73 atoms): 36 s on one H100.", "HSE06+D3(BJ) single point of a clean slab, with the search for lower states, in the DFT code (72 atoms): 25 s on one H200.", "HSE06+D3(BJ) states of a free atom in the DFT code (1 atoms): 113 s on 8 vCPUs (AMD EPYC).", "HSE06+D3(BJ) single point of a clean slab, for its band edges, in the DFT code (72 atoms): 13 s on one H200.", "HSE06+D3(BJ) single points, with the search for lower states, in the DFT code (73 atoms): 46 s on one H100."]}